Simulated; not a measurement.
{"step": "Si3H8* → SiH3SiH2SiH2* + H*", "covered_by": "I*, 10 in the cell, or 6.5 a nm²", "face": "TaSi₂(10-12)", "about": "Part of a network of reactions for the thermal atomic layer deposition of TaSi2 on itself. The slab was cut from the crystal at rev-vdW-DF2's lattice (a = 4.800, c = 6.586 Å), and is 7.6 Å thick, with its lowest 52% of atoms held and Si outermost. In rev-vdW-DF2 it had the lowest surface energy of 24 endings of 6 low-index faces that aren't polar, each in its smallest cell, at chemical potentials midway between those of the film's equilibria with its two neighbouring solids. In rev-vdW-DF2's tests of this slab with Cl, CO and an adatom, a finer k-mesh than the energies' moved an energy of adsorption by up to 0.009 eV (0.6%), a wider cell (where the site was the same) by 0.01 eV (0.7%), and more held layers by 0.06 eV (3.8%), where the percentages are of those energies' mean size.", "method": "Plane-wave PAW DFT in our DFT code. rev-vdW-DF2 made the structures and vibrations, from starts that learned potentials proposed, and r²SCAN+rVV10, optB88-vdW and RPBE are single points on those structures. optB88-vdW is close kin to rev-vdW-DF2, so their agreement shows little. RPBE has no dispersion, so it binds large fragments too weakly, to the slab and to each other. A star marks what is adsorbed. Energies are electronic, with no zero-point energy unless they say so. PET-MAD ran with D3 dispersion. The slab is Ta27Si60, with its lowest 45 atoms held, in a cell of 1.53 nm² by 27.5 Å, with a dipole correction. Its k-mesh is 2×2 shifted for structures and 3×3 shifted for energies, which are extrapolated from a Gaussian smearing of 0.2 eV. Each energy had a search for lower electronic states. rev-vdW-DF2's also tested for a magnet, and the other methods have spin only where it found one. In a bond or a structure the slab's atoms are marked (s) and the layer's (l), and z is from the slab's highest atom under the layer alone. Atoms count as bonded within 1.22 times the sum of their covalent radii plus 0.1 Å, and hollows of different stacking aren't told apart. Wavenumbers are with the slab held still, so by the reduced mass the stretch of a bond to one of its atoms is too low, by up to about half where that atom is much the lighter. The layer is held still too, so the stretch of a heavy atom's bond to one of its light atoms can be several times too low. The layer's copies are spectators, and whatever the equation names is added to them. Every structure has that same count, which stay whole on the slab but are arranged anew, and its energy is taken against the layer alone, as its own search arranged it, which needn't be the lowest way. What is added can squeeze the spectators into the rest of a small cell, which can cost more than on a wide face at this coverage. Only a metal atom that is added, bare or in a complex, may bond to spectators, and not if one of its ligands is their like. Any other bond to one counts as another species, and so as another step. Whether such a layer would form, or last at a process's temperature, isn't tested here. Each reactant and product is at its lowest found, in a cell of its own with the whole layer. But Si3H8* was sought by landing the free molecule, so a lower form may lie behind a barrier. A path may pass through such a form, and the values still count from the given one.", "the_layer_alone_in_rev-vdW-DF2": {"copies_by_their_bonds": {"I to 1 Si and 1 Ta": 5, "I to 1 Si": 4, "I to 1 Ta": 1}, "it_rebuilds_the_face": "It moves atoms of the slab by up to about 0.8 Å."}, "search": "The learned potential PET-MAD began 18 scans and 40 guesses with the bonds half made, tried tops in 112 further arrangements of the spectators, and refined the lowest. DFT tried 4 of its lowest paths, and a lower one may exist. Moves between sites, of the spectators too, are taken to be faster than the step.", "known_errors": ["Against 15 barriers of small molecules on Ru, Rh, Ir and NiAl, derived from measurements (three are those of functionals that match molecular beams, one of them RPBE), the mean absolute error was 0.41 eV (46% of the mean size) in rev-vdW-DF2, 0.50 (55%) in r²SCAN+rVV10, 0.35 (39%) in optB88-vdW and 0.16 (18%) in RPBE. On average rev-vdW-DF2 put the 7 from the gas 0.56 eV (77%) too low, the 5 splittings on the surface 0.29 eV (31%) too low and the 3 recombinations 0.28 eV (22%) too high. In rev-vdW-DF2, 29 differences between them of over 0.2 eV (0.87 on average) were 58% off, and 86% had the right sign. So rev-vdW-DF2 missed our pass mark (0.2 eV and 25%, with differences under 50% off and 85% right in sign). RPBE met it. Trends between faces are barely tested. No measured case had a halogen, a precursor or a large ligand, or was on Mo or a silicide.", "That check is of clean faces. Among spectators only two values were checked, water's binding among O on Ru and CO's barrier to burning among O on Rh (with 0.44 of a layer, against the measured 0.5), and the mean absolute error was 0.18 eV (20% of the mean size) in rev-vdW-DF2, 0.33 (37%) in r²SCAN+rVV10, 0.18 (21%) in optB88-vdW and 0.27 (30%) in RPBE. These are too few for a pass.", "A lower arrangement may exist. A fragment that is no step's reactant has seldom had such a start.", "Of 161 random states and tops on covered faces, a search twice as long from another seed found one lower by over 0.1 eV for 29 (18%), by 1.12 eV at most, and only a higher one for 25. It found one for 1 of the 2 that had none.", "In 14 random cases with no spin in the narrower cells, VASP's r²SCAN+rVV10 gave the saddles' heights over their two ends within 0.008 eV of this program's on average (1.0% of their mean size), and 0.04 eV at worst."], "outcome": "On the lowest proposed path DFT found no saddle, and its start relaxed straight to the products. The top is no stationary point: DFT relaxed it with its reacting coordinates held where PET-MAD's path was highest, and with springs on any other bond within the adsorbate that was about to part.", "top_above_the_reactants_eV": {"covered": {"r²SCAN+rVV10": 1.94, "optB88-vdW": 2.19, "RPBE": 3.0}}, "top_above_the_free_molecule_eV": {"covered": {"r²SCAN+rVV10": 1.43, "optB88-vdW": 1.63, "RPBE": 3.21, "signs": "agree"}}, "top_above_the_products_eV": {"covered": {"r²SCAN+rVV10": 0.87, "optB88-vdW": 1.14, "RPBE": 1.08}}, "reaction_energy_eV": {"covered": {"rev-vdW-DF2": 0.87, "r²SCAN+rVV10": 1.07, "optB88-vdW": 1.05, "RPBE": 1.91, "range": "1.04 eV, 85% of their mean size (0.20 eV without RPBE)", "signs": "agree"}, "clean": {"rev-vdW-DF2": -1.0, "r²SCAN+rVV10": -1.16, "optB88-vdW": -0.85, "RPBE": -0.7}}, "entrance": {"about": "A rough estimate of what it costs to get through the layer. PET-MAD pressed the molecule through the layer onto the slab and lifted it off in several ways, and DFT relaxed only the highest point of the lowest one or two, with the height of its centre held and springs that keep its bonds from stretching far, which can raise it. A point whose layer then moved by over 0.8 Å is passed over, so the easiest way in may be lower. It lay 2.6 Å from the slab. That is no saddle, it includes any rearranging of the layer, and the factor has no entropy.", "above_the_free_molecule_eV": {"rev-vdW-DF2": 1.3, "r²SCAN+rVV10": 1.43, "optB88-vdW": 1.39, "RPBE": 3.26, "range": "1.96 eV, 106% of their mean size (0.13 eV without RPBE)", "signs": "agree"}, "°C": [200, 300, 400], "log10_Boltzmann_factor": {"rev-vdW-DF2": [-13.9, -11.5, -9.7], "r²SCAN+rVV10": [-15.2, -12.6, -10.7], "optB88-vdW": [-14.8, -12.2, -10.4], "RPBE": [-34.8, -28.7, -24.4], "range": [20.9, 17.2, 14.7], "range_without_RPBE": [1.3, 1.1, 1.0]}}, "rates": {"about": "By transition-state theory, at kT/h over the highest in free energy of the top and the two sides, with no tunnelling, diffusion or count of equivalent paths. Where two fragments meet, a constant is per site, and is to be multiplied by both coverages. The adsorbate's atoms vibrate harmonically on a rigid slab, with imaginary modes and those under 50 cm⁻¹ raised to that, which understates the entropy of what is loosely bound. They leave out the layer's own vibrations and the entropy of its arrangements.", "°C": [200, 300, 400], "forward": {"rev-vdW-DF2_zero_point_change_to_the_top_eV": -0.1, "rev-vdW-DF2_prefactor_over_the_top_at_300_°C_per_s": "5.1e+10", "log10_rate_constant_per_s": {"rev-vdW-DF2": [-8.5, -5.1, -2.8], "r²SCAN+rVV10": [-8.9, -5.5, -3.1], "optB88-vdW": [-11.6, -7.7, -5.0], "RPBE": [-20.1, -14.8, -11.0], "range": [11.6, 9.7, 8.2], "range_without_RPBE": [3.1, 2.6, 2.2]}}, "backward": {"rev-vdW-DF2_zero_point_change_to_the_top_eV": -0.1, "rev-vdW-DF2_prefactor_over_the_top_at_300_°C_per_s": "2.7e+13", "log10_rate_constant_per_s": {"rev-vdW-DF2": [3.4, 5.3, 6.6], "r²SCAN+rVV10": [5.1, 6.7, 7.7], "optB88-vdW": [2.2, 4.3, 5.7], "RPBE": [2.9, 4.8, 6.2], "range": [2.9, 2.4, 2.0], "range_without_RPBE": [2.9, 2.4, 2.0]}}, "from_the_gas": {"about": "Of an ideal gas that is trapped at every collision, and then either leaves or takes this step, on 15 sites a nm². It assumes a free way to where the path begins, which may be a ready hole in the layer, so the real chance may be orders of magnitude lower, as by the entrance's factor.", "collisions_per_site_and_s_at_10_Pa": [8400.0, 7600.0, 7000.0], "log10_chance_per_collision_if_the_way_in_is_free": {"rev-vdW-DF2": [-20.5, -17.8, -15.9], "r²SCAN+rVV10": [-20.5, -17.8, -15.9], "optB88-vdW": [-22.6, -19.5, -17.4], "RPBE": [-39.4, -33.4, -29.2], "range": [18.9, 15.6, 13.3], "range_without_RPBE": [2.1, 1.7, 1.5]}}}, "in_rev-vdW-DF2": {"apart": {"Si3H8*": "it lies clear of the slab", "H*": "H to 2 Ta", "SiH3SiH2SiH2*": "Si to 1 Si and 2 Ta; H to 1 Ta (×2)"}, "along_the_path": {"top": {"eV_against_the_top_on_the_structures_mesh": 0.0, "parting_Si8–H10_Å": 1.93, "bonded": "Si to 3 Si and 1 Ta; H to 1 Ta; H to 1 Si and 1 Ta; H to 1 Si"}, "after": {"eV_against_the_top_on_the_structures_mesh": -1.07, "parting_Si8–H10_Å": 2.79, "bonded": "Si to 3 Si and 1 Ta; H to 2 Ta; H to 1 Si and 2 Ta; H to 1 Si"}}, "at_the_top": {"bonds_to_the_slab_Å": {"Si8–Si(s)": [2.38, 2.74, 2.77], "Si8–Ta(s)": [2.77], "H9–Ta(s)": [1.89], "H10–Ta(s)": [1.81], "H10–Si(s)": [1.89], "H11–Si(s)": [1.74]}, "own_bonds_Å": {"Si1–H2": 1.5, "Si1–H3": 1.49, "Si1–H4": 1.5, "Si1–Si5": 2.35, "Si5–H6": 1.5, "Si5–H7": 1.5, "Si5–Si8": 2.41, "Si8–H9": 1.77, "Si8–H11": 1.61}, "bader_charge_e": -0.68, "bader_charges_e": {"Si1": 1.98, "Si5": 1.39, "Si8": 0.78}, "work_function_eV": {"the_layer_alone": 4.92, "with_it": 4.82}, "wavenumbers_cm-1": "357i 37 84 110 130 140 153 183 270 353 401 432 449 493 503 617 631 652 680 735 839 889 905 911 1054 1403 1500 1688 2120 2128 2135 2143 2174", "to_the_nearest_spectators_Å": ["H11–I(l) 2.70", "H3–I(l) 2.98", "Si5–I(l) 3.32"], "structure_Å": "Si1 0.00 0.00 4.63; H2 -0.61 0.80 5.74; H3 1.19 0.73 4.11; H4 0.46 -1.32 5.18; Si5 -1.72 -0.42 3.08; H6 -2.00 -1.88 3.20; H7 -2.97 0.30 3.48; Si8 -1.69 -0.24 0.67; H9 -0.12 0.40 0.17; H10 -2.06 -0.17 -1.22; H11 -1.12 -1.74 0.56; Ta(s) -0.44 0.49 -1.69; Si(s) -3.66 -0.87 -0.50; Si(s) 0.16 -1.85 -0.62; Si(s) -1.72 2.43 0.06; I(l) -1.04 -4.21 1.64; I(l) 3.00 2.00 2.11; I(l) -1.02 2.78 2.55"}}, "notes": ["On the clean face's lowest proposed path DFT found no saddle, as it only falls towards the products, so there is no top to compare.", "Si3H8* is bound differently on the clean face (Si to 1 Si and 2 Ta; H to 1 Ta (×2)), so the two faces' values are of unlike states.", "Past the top further bonds part, to give SiH3SiH2SiH* + 2 H*, so the path doesn't end at the equation's products.", "In RPBE the reactant lies above the free molecule at this structure, so barriers and rates from that state mean little there."], "doubts": ["Some of these results are doubtful; see the notes after them."], "notes_on_the_results": {"doubts": ["Si3H8*, with the layer, moves an atom of the slab by about 0.88 Å, so it doesn't simply lie on the face as that was cut.", "In rev-vdW-DF2 1 of 7 starts of Si3H8* didn't stay as they were. The lowest of those bonded to a spectator, or changed or pushed off one, 1.16 eV above the given state.", "On PET-MAD 12 of 56 starts of Si3H8* broke up, so it may split where it reaches the slab, as most of those starts put it in a ready hole in the layer. Its state is only the lowest that stayed whole.", "In rev-vdW-DF2 3 of 4 starts of Si3H8* on the clean face didn't stay as they were. The lowest of those became SiH3SiH2* + SiH2* + H*, 0.81 eV below the given state, which may be short-lived.", "On PET-MAD 12 of 48 starts of Si3H8* on the clean face broke up, so it may split as it lands. Its state is only the lowest that stayed whole.", "H*, with the layer, moves an atom of the slab by about 0.83 Å, so it doesn't simply lie on the face as that was cut.", "In rev-vdW-DF2 1 of 5 starts of SiH3SiH2SiH2* didn't stay as they were. The lowest of those became SiH3SiH2SiH* + H*, 0.41 eV below the given state, which may be short-lived.", "In rev-vdW-DF2 1 of 4 starts of SiH3SiH2SiH2* on the clean face didn't stay as they were. The lowest of those became SiH3SiHSiH* + 2 H*, 0.05 eV above the given state, which may be short-lived.", "The top, with the layer, moves an atom of the slab by about 1.15 Å, so it doesn't simply lie on the face as that was cut.", "Another path has a saddle in rev-vdW-DF2, at +0.27 eV from this top."]}, "run_times": ["a search for a fragment's layers with the learned potential PET-MAD (103 atoms): 1,424 s on 16 vCPUs (AMD EPYC).", "anneals by molecular dynamics, and relaxations with a learned potential, and not DFT (97 atoms): 120 s on one shared H100.", "relaxations with a learned potential, and not DFT (97 atoms): 1 s on one shared H100.", "rev-vdW-DF2 relaxation of a slab in our DFT code, 5 runs (97 atoms): 125 to 168 s each on 16 vCPUs (AMD EPYC, Intel Xeon).", "rev-vdW-DF2 single point on a slab in our DFT code, with a search for lower electronic states, 4 runs (97 to 108 atoms): 62 to 670 s each on 16 vCPUs (AMD EPYC, Intel Xeon).", "a search for a fragment's poses with the learned potential PET-MAD (98 atoms): 548 s on 16 vCPUs (AMD EPYC).", "a search for a step's saddles with the learned potential PET-MAD, 2 runs (98 to 108 atoms): 1,458 to 1,562 s each on 16 vCPUs (AMD EPYC).", "a search for a fragment's poses among spectators with the learned potential PET-MAD (108 atoms): 962 s on 16 vCPUs (AMD EPYC).", "rev-vdW-DF2 search for a saddle and its ends in our DFT code, with the learned potential PET-MAD choosing the steps (108 atoms): 2,934 s on 16 vCPUs (AMD EPYC).", "r²SCAN+rVV10 single point on a slab in our DFT code, with a search for lower electronic states, 2 runs (97 to 108 atoms): 227 to 335 s each on 16 vCPUs (AMD EPYC).", "optB88-vdW single point on a slab in our DFT code, with a search for lower electronic states, 2 runs (97 to 108 atoms): 83 to 115 s each on 16 vCPUs (AMD EPYC).", "RPBE single point on a slab in our DFT code, with a search for lower electronic states, 2 runs (97 to 108 atoms): 93 to 105 s each on 16 vCPUs (AMD EPYC).", "rev-vdW-DF2 force constants of an adsorbate by finite differences in our DFT code, 2 runs (108 atoms): 893 to 1,075 s each on 16 vCPUs (Intel Xeon)."]}